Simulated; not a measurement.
{"series": "β-Hydride elimination from iBu in M(iBu)(OMe)3, in the gas", "what_changes": "the central atom, M", "about": "These values are gathered from the members' own records, and the series may have further members that aren't given here. A pair of members is compared in the methods that have both. The methods disagree on it if two put it in opposite orders, each by more than any stated margin, and it's otherwise too close to tell if one is within that margin. Signs are counted likewise. A percentage is null where the mean size is within the margin. Agreement between methods doesn't show that they're right.", "quantities": [{"quantity": "the reaction's enthalpy at 298 K, in kJ/mol", "methods_and_checks": ["Single points, in Gaussian bases, on PBE0-D3(BJ) structures, with shared vibrational and spin–orbit terms. CCSD(T) is in a triple-zeta basis, with MP2's correction to quadruple zeta. A member may never have been made. The check that follows covers only the members that are marked as within it. On 16 measured enthalpies of reductive elimination (of H2, CH4, SiH4 or a halogen, mostly from groups 13 and 14), ωB97M-V is off by a mean of 11 kJ/mol (3.7%), and passes the marks that were set beforehand."], "members": [{"member": "Ti(iBu)(OMe)3", "ωB97M-V": 102.1, "PBE0-D3(BJ)": 114.0, "r²SCAN-D4": 109.1, "ωB97M(2)": 106.4, "CCSD(T)": 109.7}, {"member": "Zr(iBu)(OMe)3", "ωB97M-V": 98.1, "PBE0-D3(BJ)": 108.7, "r²SCAN-D4": 102.3, "ωB97M(2)": 100.8, "CCSD(T)": 101.4}, {"member": "Hf(iBu)(OMe)3", "ωB97M-V": 99.5, "PBE0-D3(BJ)": 108.6, "r²SCAN-D4": 102.4, "ωB97M(2)": 103.4, "CCSD(T)": 101.1}, {"member": "Si(iBu)(OMe)3", "ωB97M-V": 119.7, "PBE0-D3(BJ)": 126.2, "r²SCAN-D4": 118.0, "ωB97M(2)": 117.9, "CCSD(T)": 114.9}], "agreement": {"margin": 4.0, "all methods": {"on_each_member's_sign": {"agree": 4, "disagree": 0}, "on_each_pair's_order": {"agree": 3, "disagree": 0, "too_close_to_tell": 3}}, "PBE0-D3(BJ) against ωB97M-V": {"on_each_member's_sign": {"agree": 4, "disagree": 0}, "on_each_pair's_order": {"agree": 3, "disagree": 0, "too_close_to_tell": 3}, "mean_difference": 9.53, "mean_absolute_difference_as_percent_of_the_mean_size": 9.1, "mean_absolute_difference_in_changes_between_members_as_percent_of_their_mean_size": 26.3}, "r²SCAN-D4 against ωB97M-V": {"on_each_member's_sign": {"agree": 4, "disagree": 0}, "on_each_pair's_order": {"agree": 3, "disagree": 0, "too_close_to_tell": 3}, "mean_difference": 3.1, "mean_absolute_difference_as_percent_of_the_mean_size": 3.8, "mean_absolute_difference_in_changes_between_members_as_percent_of_their_mean_size": 40.7}, "ωB97M(2) against ωB97M-V": {"on_each_member's_sign": {"agree": 4, "disagree": 0}, "on_each_pair's_order": {"agree": 3, "disagree": 0, "too_close_to_tell": 3}, "mean_difference": 2.28, "mean_absolute_difference_as_percent_of_the_mean_size": 3.0, "mean_absolute_difference_in_changes_between_members_as_percent_of_their_mean_size": 28.9}, "CCSD(T) against ωB97M-V": {"on_each_member's_sign": {"agree": 4, "disagree": 0}, "on_each_pair's_order": {"agree": 3, "disagree": 0, "too_close_to_tell": 3}, "mean_difference": 1.93, "mean_absolute_difference_as_percent_of_the_mean_size": 4.1, "mean_absolute_difference_in_changes_between_members_as_percent_of_their_mean_size": 57.7}}}, {"quantity": "the saddle point's enthalpy over the separate reactants at 298 K, in kJ/mol", "methods_and_checks": ["Single points, in Gaussian bases, on PBE0-D3(BJ) structures, with shared vibrational and spin–orbit terms. CCSD(T) is in a triple-zeta basis, with MP2's correction to quadruple zeta. A member may never have been made. The check that follows covers only the members that are marked as within it. A check on 9 measured activation energies (of β-hydride elimination from alkyls of B, Al and Ga, and of the decay of SiH4, Si2H6 and GeH4) missed its marks, as only 5 gave a saddle in PBE0. With ωB97M-V added for such saddles, 9 of the same cases give one, and ωB97M-V is off by a mean of 10 kJ/mol (6.3%), and most on Si2H6, whose saddle lies under its products. Its changes between like molecules are 83% off, and too few are clear for a verdict."], "members": [{"member": "Hf(iBu)(OMe)3", "ωB97M-V": 132.4, "PBE0-D3(BJ)": 130.6, "r²SCAN-D4": 121.1, "ωB97M(2)": 133.1, "CCSD(T)": 136.1}, {"member": "Si(iBu)(OMe)3", "ωB97M-V": 300.6, "PBE0-D3(BJ)": 292.1, "r²SCAN-D4": 279.8, "ωB97M(2)": 304.9, "CCSD(T)": 308.3}], "agreement": {"margin": 4.0, "all methods": {"on_each_member's_sign": {"agree": 2, "disagree": 0}, "on_each_pair's_order": {"agree": 1, "disagree": 0}}, "PBE0-D3(BJ) against ωB97M-V": {"on_each_member's_sign": {"agree": 2, "disagree": 0}, "on_each_pair's_order": {"agree": 1, "disagree": 0}, "mean_difference": -5.15, "mean_absolute_difference_as_percent_of_the_mean_size": 2.4, "mean_absolute_difference_in_changes_between_members_as_percent_of_their_mean_size": 4.0}, "r²SCAN-D4 against ωB97M-V": {"on_each_member's_sign": {"agree": 2, "disagree": 0}, "on_each_pair's_order": {"agree": 1, "disagree": 0}, "mean_difference": -16.1, "mean_absolute_difference_as_percent_of_the_mean_size": 7.4, "mean_absolute_difference_in_changes_between_members_as_percent_of_their_mean_size": 5.6}, "ωB97M(2) against ωB97M-V": {"on_each_member's_sign": {"agree": 2, "disagree": 0}, "on_each_pair's_order": {"agree": 1, "disagree": 0}, "mean_difference": 2.5, "mean_absolute_difference_as_percent_of_the_mean_size": 1.2, "mean_absolute_difference_in_changes_between_members_as_percent_of_their_mean_size": 2.1}, "CCSD(T) against ωB97M-V": {"on_each_member's_sign": {"agree": 2, "disagree": 0}, "on_each_pair's_order": {"agree": 1, "disagree": 0}, "mean_difference": 5.7, "mean_absolute_difference_as_percent_of_the_mean_size": 2.6, "mean_absolute_difference_in_changes_between_members_as_percent_of_their_mean_size": 2.4}}}]}